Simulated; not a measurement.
{"title": "CF₄ breaking its C–F bond, on bare Nb(110)", "sort": "an etchant's dissociation", "process": "chemical etching, by neutral molecules or atoms in a vacuum, with no ions, light or solvent", "equation": "the surface + CF₄(g) → CF (on 3 Nb) + 3 F (each on 3 Nb)", "notation": "A star marks an atom that is bound to the rest of the solid, a dot a dangling bond, and (g) one molecule or atom in the gas.", "surface": "bare Nb(110).", "molecules": ["CF₄, carbon tetrafluoride"], "series": [{"series": "A molecule breaks one of its bonds on a bare surface (the surface: bare Nb(110))", "what_changes": "the etchant", "here": "CF₄"}, {"series": "A molecule breaks one of its bonds on a bare surface (the etchant: CF₄)", "what_changes": "the surface and its site", "here": "bare Nb(110)"}], "method": {"slab": "The slab was cut from the bulk crystal, with 4 atomic layers. The lowest 2 are held at the bulk's places. For this record DFT relaxed all but the 32 held atoms of the slab's 64 (Nb₆₄), in a periodic cell of 11.41 by 11.41 Å at 109° (1.23 nm²) that is 25 Å high.", "dft": "Plane-wave PAW DFT, with a cutoff of 570 eV (around which the plane waves fade out), a 3×3 mesh of k-points centred on Γ, Gaussian smearing of 0.2 eV and a dipole correction. Each gas is one molecule in a box, at the same cutoff. Structures were converged on r²SCAN+rVV10's own forces, to 0.03 eV/Å unless a doubt says otherwise, by our optimiser, in which a learned potential only chooses the next point. Each energy is then a single point with a search for lower electronic states, magnetic ones included. The values in rev-vdW-DF2 and RPBE are such single points on r²SCAN+rVV10's structures, and not those methods' own minima or saddles. RPBE has no dispersion term, so can put a state that dispersion binds, as it does a large adsorbed molecule, far too high.", "search": "Paths were searched with the potential PET-MAD (PET-MAD-S 1.6, learned from r²SCAN without spin), with D3(BJ) added. From 3 choices of reacting atoms it relaxed 110 poses with the bonds half made, tried to climb from 16 of them to saddles, and drove the bonds from 10 other starts, and found 25 paths, repeats included. The choices were of these sorts: with only F drawn to Nb; with F drawn to Nb and C to Nb. 6 of the lowest paths were then tried in DFT. The record gives one that runs downhill from the gas if there is one, and otherwise the lowest, preferring those without side reactions. Each saddle has a negative curvature in DFT, and was followed down on both sides. A lower path, or another reaction altogether, may exist. Any barrier between the gas and the path's start wasn't searched for in DFT. Beside those counts, a second search from 31 new starts, with another learned potential, offered DFT one further path. The lowest product was sought from poses of the whole gas, and then by 389 relaxations in another learned potential, with the fragments set down at random sites or as in like cases' products. DFT relaxed 4 of the forms that those searches gave. The times that are listed leave out those searches' runs on the potentials.", "zero_point_terms": "They are harmonic, from the vibrations of 6 atoms at and around the reacting bonds, with all the others held.", "warnings": "The optimiser's points go through the program's interface for dynamics, which can warn of a trajectory's energy whenever the search jumps to an unrelated structure. A real change of electronic state at a given structure shows against its single point, and is then listed as a doubt."}, "known_errors": ["This sort of step hasn't been checked against measurements. Where 17 saddles from the same search were set against experiments, mostly for small molecules on silicon and metals, r²SCAN+rVV10's energy from the gas was off by 0.38 eV on average (70% of their mean size), and too low in 16. In a related check of 14 measured bonds of H, O, Cl and I atoms to metals, r²SCAN+rVV10 overbound by a mean 12% (28% in the four with a halogen), where RPBE erred by 5%.", "In a random 44 steps with a whole barrier, a harder search from another seed moved that by a mean 0.04 eV (3%), and lowered no highest saddle by over 0.05 eV, but in two it found only a barrier 0.3 or 0.5 eV (5 or 48%) higher. Of eight with a partial or stray path, it lowered one by 1.05 eV (75% of those barriers' mean). Of 11 with no barrier, it gave a saddle in one. ", "Energies are electronic ones, extrapolated to no smearing, with no zero-point, thermal or entropy terms and no spin–orbit coupling. They hold for this slab and coverage, and the slab's size wasn't varied for this case."], "doubts": ["Some of these results are doubtful; see the notes after them."], "reacting_bonds": {"mechanism_searched": "One C–F bond parts. The halves were drawn towards open atoms of the surface, but are free to end anywhere, or to part further.", "site_and_mechanism": "with only F drawn to Nb", "bonds_to_break": ["F66–C65"], "pairs_that_the_search_drew_together": ["Nb49–F66"]}, "outcome": "One saddle was found on the path. The lowest product found with no other bond of the gas parted is CF₃ (on 3 Nb) + F (on 3 Nb).", "values": [{"quantity": "barrier", "definition": "The energy of the saddle less that of the path's start.", "eV": {"r²SCAN+rVV10": 0.86, "rev-vdW-DF2": 0.84, "RPBE": 1.14}, "agreement": "The slab's 2 methods with dispersion span 0.02 eV, or 2% of r²SCAN+rVV10's value.", "zero_point_term_to_add_eV": {"r²SCAN+rVV10": -0.07}}, {"quantity": "saddle's energy from the gas", "definition": "The energy of the saddle less that of the reactants apart. It's negative where the saddle lies below the gas's level.", "eV": {"r²SCAN+rVV10": 0.68, "rev-vdW-DF2": 0.72, "RPBE": 1.25}, "agreement": "The slab's 2 methods with dispersion agree on the sign, and span 0.04 eV, or 6% of r²SCAN+rVV10's value. RPBE, without dispersion, has the same sign as r²SCAN+rVV10.", "zero_point_term_to_add_eV": {"r²SCAN+rVV10": -0.06}}, {"quantity": "reverse barrier", "definition": "The energy of the saddle less that of the path's end.", "eV": {"r²SCAN+rVV10": 8.23, "rev-vdW-DF2": 7.54, "RPBE": 6.95}, "agreement": "The slab's 2 methods with dispersion span 0.69 eV, or 8% of r²SCAN+rVV10's value.", "zero_point_term_to_add_eV": {"r²SCAN+rVV10": 0.1}}, {"quantity": "largest rise", "definition": "Each method's own largest rise from one state to a later one, between the reactants and the products, among the states that it calculated. In r²SCAN+rVV10 it's from the path's start to the saddle.", "eV": {"r²SCAN+rVV10": 0.86, "rev-vdW-DF2": 0.84, "RPBE": 1.25}, "agreement": "The slab's 2 methods with dispersion span 0.02 eV, or 2% of r²SCAN+rVV10's value.", "zero_point_term_to_add_eV": {"r²SCAN+rVV10": -0.07}}, {"quantity": "adsorption energy", "definition": "The energy of the path's start less that of the reactants apart. It's negative where the gas binds, before it reacts. Only places near the reacting sites were searched.", "eV": {"r²SCAN+rVV10": -0.18, "rev-vdW-DF2": -0.12, "RPBE": 0.1}, "agreement": "The slab's 2 methods with dispersion agree on the sign, and span 0.06 eV, or 33% of r²SCAN+rVV10's value. RPBE, without dispersion, has the opposite sign to r²SCAN+rVV10.", "zero_point_term_to_add_eV": {"r²SCAN+rVV10": 0.01}}, {"quantity": "reaction energy", "definition": "The energy of the path's end less that of the reactants apart. It's negative where the step releases energy. The product is the minimum in which this path ends, and may not be the lowest.", "eV": {"r²SCAN+rVV10": -7.55, "rev-vdW-DF2": -6.81, "RPBE": -5.7}, "agreement": "The slab's 2 methods with dispersion agree on the sign, and span 0.74 eV, or 10% of r²SCAN+rVV10's value. RPBE, without dispersion, has the same sign as r²SCAN+rVV10.", "zero_point_term_to_add_eV": {"r²SCAN+rVV10": -0.16}}, {"quantity": "reaction energy to the lowest product found, with no further reaction", "definition": "The energy of the same bond's splitting, to the lowest product of a separate search over sites and conformers, which a learned potential proposed and DFT relaxed. No path to that product was calculated. This case's series take this value. In it C65 is bonded to F67, F68, F69, Nb54 and Nb55; F66 is bonded to Nb49, Nb53 and Nb54. The path's own product is lower, but has reacted further.", "eV": {"r²SCAN+rVV10": -3.02, "rev-vdW-DF2": -2.62, "RPBE": -1.71}, "agreement": "The slab's 2 methods with dispersion agree on the sign, and span 0.40 eV, or 13% of r²SCAN+rVV10's value. RPBE, without dispersion, has the same sign as r²SCAN+rVV10."}], "rate_constants": {"about": "log₁₀ of rates in s⁻¹ over one saddle at one site, by harmonic transition-state theory. Each takes its method's energies, and r²SCAN+rVV10's quantum vibrations of the atoms that the zero-point terms cover, with those under 50 cm⁻¹ raised to that. The spread is that of the methods with dispersion. It isn't the whole error, since tunnelling, other paths, anharmonic motion and the other atoms' entropy are left out. None is given where a barrier is too low for the theory, or from a molecule that the method binds by under 3kT. They haven't been checked against measurements, and aren't rates of growth or etching.", "tables": [{"of": "From the gas over the saddle. It's for a free site and an ideal gas at 1 Torr, and holds while adsorbed molecules mostly desorb again. None is given where they would mostly fill the site.", "rates": [{"celsius": 25, "log10_per_second": {"r²SCAN+rVV10": -8.5, "rev-vdW-DF2": -9.2, "RPBE": -18.0}, "spread_in_decades": 0.7}, {"celsius": 250, "log10_per_second": {"r²SCAN+rVV10": -3.3, "rev-vdW-DF2": -3.7, "RPBE": -8.7}, "spread_in_decades": 0.4}, {"celsius": 600, "log10_per_second": {"r²SCAN+rVV10": -0.3, "rev-vdW-DF2": -0.6, "RPBE": -3.6}, "spread_in_decades": 0.3}]}, {"of": "From the path's start over the saddle. The molecule can desorb instead, so this doesn't rank gases by how readily they react.", "rates": [{"celsius": 25, "log10_per_second": {"r²SCAN+rVV10": -1.2, "rev-vdW-DF2": -0.8, "RPBE": null}, "spread_in_decades": 0.4}, {"celsius": 250, "log10_per_second": {"r²SCAN+rVV10": 4.8, "rev-vdW-DF2": null, "RPBE": null}}]}, {"of": "Backwards from the path's end over the saddle.", "rates": [{"celsius": 25, "log10_per_second": {"r²SCAN+rVV10": -126.8, "rev-vdW-DF2": -115.1, "RPBE": -105.1}, "spread_in_decades": 11.7}, {"celsius": 250, "log10_per_second": {"r²SCAN+rVV10": -66.2, "rev-vdW-DF2": -59.5, "RPBE": -53.9}, "spread_in_decades": 6.7}, {"celsius": 600, "log10_per_second": {"r²SCAN+rVV10": -34.2, "rev-vdW-DF2": -30.1, "RPBE": -26.7}, "spread_in_decades": 4.1}]}]}, "states": {"about": "All of these are r²SCAN+rVV10's, unless a key names another method. An atom's number is its place in the cell, and a bonded neighbour is any atom within about 1.3 times the sum of the covalent radii, which at a saddle can be a mere contact. Energies count from the surface before the step, with any arriving gas far away. An imaginary wavenumber is from DFT's curvature along a direction that the optimiser's model gave, so its size is a lower limit. Stiff vibrations are the harmonic ones above 1300 cm⁻¹, of the atoms around the reacting bonds alone. Atoms' moments are Hirshfeld's. Where a molecule has no bound empty level, its LUMO is a state of its box. A d band's centre is taken from 10 eV below the Fermi level to 5 eV above. The dipole is the whole cell's, and is positive where its positive end is on top.", "in_order": [{"state": "the surface before the step", "is": "a minimum", "bonded_neighbours_Å": {"Nb49": "10 Nb at 2.77 to 3.29"}, "bader_charges_e": {"Nb49": -0.11}, "work_function_eV": 4.67, "d_band_centres_from_the_fermi_level_eV": {"Nb49": 0.74}, "dipole_e_Å": 0.04}, {"state": "the arriving gas", "is": "a molecule of CF₄", "lengths_Å": {"F66–C65": 1.32}, "bonded_neighbours_Å": {"C65": "F67 1.32, F66 1.32, F69 1.32, F68 1.32", "F66": "C65 1.32"}, "bader_charges_e": {"C65": 2.66, "F66": -0.66}, "homo_lumo_gap_eV": {"r²SCAN+rVV10": 10.81}}, {"state": "the path's start", "is": "a minimum", "energy_eV": -0.18, "lengths_Å": {"F66–C65": 1.33, "Nb49–F66": 4.77}, "bonded_neighbours_Å": {"Nb49": "10 Nb at 2.77 to 3.30", "C65": "F69 1.32, F68 1.33, F67 1.33, F66 1.33", "F66": "C65 1.33"}, "bader_charges_e": {"Nb49": -0.11, "C65": 2.65, "F66": -0.69, "sum over the atoms from the gas": -0.06}, "work_function_eV": 4.55, "dipole_e_Å": 0.12}, {"state": "the saddle", "is": "a saddle", "energy_eV": 0.68, "lengths_Å": {"F66–C65": 1.75, "Nb49–F66": 2.52}, "imaginary_wavenumber_per_cm": 643, "stiff_vibrations_per_cm": [1354, 1356], "bonded_neighbours_Å": {"Nb49": "F66 2.52, 10 Nb at 2.77 to 3.34", "C65": "F67 1.29, F68 1.29, F69 1.29, F66 1.75", "F66": "C65 1.75, Nb53 2.36, Nb54 2.51, Nb49 2.52"}, "bader_charges_e": {"Nb49": 0.02, "C65": 2.38, "F66": -0.7, "sum over the atoms from the gas": -0.32}, "moments_muB": {"cell": 0.36, "Nb49": 0.05, "C65": 0.17, "F66": 0.03}, "work_function_eV": 4.02, "dipole_e_Å": 0.47, "other_bonds_since_the_reactants": "Nb53–F66 and Nb54–F66 formed"}, {"state": "the path's end", "is": "a minimum", "energy_eV": -7.55, "lengths_Å": {"F66–C65": 3.63, "Nb49–F66": 2.23}, "bonded_neighbours_Å": {"Nb49": "F66 2.23, 10 Nb at 2.72 to 3.36", "C65": "F69 1.37, Nb56 2.14, Nb57 2.14, Nb53 2.16", "F66": "Nb54 2.22, Nb49 2.23, Nb53 2.28"}, "bader_charges_e": {"Nb49": 0.1, "C65": -0.47, "F66": -0.79, "sum over the atoms from the gas": -3.48}, "work_function_eV": 4.75, "dipole_e_Å": -0.02, "other_bonds_since_the_reactants": "Nb53–C65, Nb53–F66, Nb54–F66, Nb55–F67, Nb56–C65, Nb56–F67, Nb57–C65, Nb57–F68 and 3 more formed, and C65–F67 and C65–F68 parted"}]}, "structures": {"about": "Positions in Å of the reacting groups and the atoms that hold them, with the vacuum along +z. The minima and saddles are r²SCAN+rVV10's. The slab is periodic in its plane, so two bonded atoms may be printed a cell apart.", "the path's start": "Nb49 3.80 5.38 12.90; Nb53 6.66 5.38 12.89; Nb54 5.70 8.07 12.89; Nb55 4.76 10.76 12.90; Nb56 7.61 2.69 12.89; Nb57 9.52 5.37 12.89; Nb60 10.47 2.68 12.90; Nb61 0.96 5.38 12.90; C65 8.09 6.29 16.93; F66 6.94 5.84 16.46; F67 9.08 5.54 16.47; F68 8.27 7.55 16.53; F69 8.08 6.25 18.25", "the saddle": "Nb49 3.74 5.40 12.92; Nb53 6.74 5.32 12.92; Nb54 5.67 8.12 12.92; Nb55 4.77 10.74 12.90; Nb56 7.62 2.68 12.90; Nb57 9.52 5.37 12.90; Nb60 10.50 2.66 12.90; Nb61 0.97 5.37 12.90; C65 5.61 6.14 16.34; F66 5.39 6.28 14.61; F67 6.64 5.36 16.48; F68 5.81 7.35 16.74; F69 4.51 5.62 16.76", "the path's end": "Nb49 3.70 5.41 12.99; Nb53 6.56 5.44 13.01; Nb54 5.64 8.15 12.99; Nb55 4.77 10.73 12.97; Nb56 7.60 2.72 12.95; Nb57 9.48 5.37 12.95; Nb60 10.57 2.61 12.98; Nb61 0.98 5.37 12.97; C65 8.03 4.41 14.20; F66 5.07 6.50 14.37; F67 9.06 1.64 14.33; F68 10.99 4.36 14.33; F69 8.21 4.28 15.55"}, "notes_on_the_results": {"doubts": ["By the path's end, C65–F67 and C65–F68 parted too. The search didn't ask for that, and the energies include it."]}, "run_times": ["search for the step's paths with the learned potential PET-MAD and D3(BJ) (69 atoms): 1,795 s on 16 vCPUs (AMD EPYC).", "starts for a second search with the learned potential PET-MAD and D3(BJ) (69 atoms): 137 s on 8 vCPUs (Intel Xeon).", "searches for saddles and their ends with a learned potential, and not DFT (69 atoms): 111 s on one shared H100.", "single points on a second search's paths with the learned potential PET-MAD and D3(BJ) (69 atoms): 35 s on 4 vCPUs (AMD EPYC).", "r²SCAN+rVV10 relaxation, with the learned potential PET-MAD choosing the steps, 7 runs (64 to 69 atoms): 190 to 1,208 s each on 16 vCPUs (AMD EPYC, AMD EPYC 9755, Intel Xeon 6975P-C).", "r²SCAN+rVV10 single point, with a search for lower electronic states, 10 runs (64 to 69 atoms): 893 to 2,237 s each on 16 vCPUs (AMD EPYC, AMD EPYC 9755, Intel Xeon, Intel Xeon 6975P-C).", "r²SCAN+rVV10 relaxation of a molecule in the DFT code, with the learned potential PET-MAD choosing the steps (5 atoms): 15 s on 8 vCPUs (AMD EPYC).", "r²SCAN+rVV10 single point of a molecule in the DFT code, with a search for lower electronic states (5 atoms): 16 s on 8 vCPUs (AMD EPYC).", "r²SCAN+rVV10 search for saddles and their ends in the DFT code, with the learned potential PET-MAD choosing the steps (69 atoms): 7,277 s on 16 vCPUs (AMD EPYC).", "r²SCAN+rVV10 search for saddles and their ends in the DFT code, with the learned potential PET-MAD choosing the steps (69 atoms): 46,351 s on 32 vCPUs (Intel Xeon).", "r²SCAN+rVV10 single point, with a search for lower electronic states, 3 runs (69 atoms): 457 to 789 s each on 32 vCPUs (AMD EPYC, Intel Xeon 6975P-C).", "rev-vdW-DF2 single point, with a search for lower electronic states, 2 runs (64 to 69 atoms): 442 to 661 s each on 16 vCPUs (AMD EPYC, AMD EPYC 9755).", "RPBE single point, with a search for lower electronic states, 2 runs (64 to 69 atoms): 439 to 468 s each on 16 vCPUs (AMD EPYC, Intel Xeon 6975P-C).", "rev-vdW-DF2 single point of a molecule in the DFT code, with a search for lower electronic states (5 atoms): 10 s on 8 vCPUs (AMD EPYC).", "RPBE single point of a molecule in the DFT code, with a search for lower electronic states (5 atoms): 5 s on 8 vCPUs (AMD EPYC).", "rev-vdW-DF2 single points on 3 structures in the DFT code, with a search for lower electronic states (69 atoms): 1,568 s on 32 vCPUs (Intel Xeon 6975P-C).", "RPBE single points on 3 structures in the DFT code, with a search for lower electronic states (69 atoms): 1,224 s on 32 vCPUs (Intel Xeon 6975P-C).", "r²SCAN+rVV10 force constants by finite differences in the DFT code, 3 runs (64 to 69 atoms): 268 to 2,799 s each on 16 vCPUs (AMD EPYC, AMD EPYC 9755).", "r²SCAN+rVV10 force constants by finite differences in the DFT code (5 atoms): 65 s on 8 vCPUs (AMD EPYC).", "r²SCAN+rVV10 force constants by finite differences in the DFT code (69 atoms): 4,869 s on 32 vCPUs (Intel Xeon 6975P-C)."]}